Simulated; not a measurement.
{"formula": "Zr3CoGe3", "space_group": "C2/m", "property": "magnetic ground state among collinear orders", "method": {"name": "r²SCAN", "program": "dft", "known_error": "On metals of V to Ni other than oxides and halides in our tests, it told rightly whether a magnet has a net moment or is an antiferromagnet in 82 of 96, made strong magnets' net moments 14% too large on average, and gave moments to 13 of 22 that have no magnetic order. Its competing phases and elements may have used any of our builds. Put on one zero, their energies agreed within 0.13 meV per atom in nine of ten, but about one magnetic run in fifty ended in another state."}, "notes": ["The moments are spins alone, and a site's is that within a sphere whose radius is about 0.4 of its atom's shortest bond.", "r²SCAN puts the magnetic metals Cr, Fe and Co too low in energy beside many of their compounds, so one that has been made can seem unstable, most of all where that element is among its competing phases.", "Plain r²SCAN's moments in the antiferromagnetic metals that we tested were about right where the measured ones are large, but 1 to 2 μB too high where those are about 2 μB or less. Plain r²SCAN also gives moments, small or large, to many metals that have no magnetic order."], "caution": "Some of these results are doubtful; see the notes after them.", "structure": {"cell": {"a": 9.952, "b": 3.904, "c": 13.327, "beta": 109.66}, "sites": [["Zr", "4i", 0.0191, 0, 0.3815], ["Zr", "4i", 0.1043, 0, 0.9219], ["Zr", "4i", 0.2394, 0, 0.2331], ["Co", "4i", 0.2623, 0, 0.6171], ["Ge", "4i", 0.3514, 0, 0.4614], ["Ge", "4i", 0.3782, 0, 0.9241], ["Ge", "4i", 0.4799, 0, 0.7638]], "relaxed_in": "r²SCAN", "starting_structure": "a guess, made by putting other elements into a known structure and scaling its cell"}, "values": {"magnetic_order": "antiferromagnetic", "kind_of_order_is_decided_in_this_method": true, "net_moment_μB_per_formula_unit": 0.0, "site_moments_μB": {"Co": [0.66, -0.66]}, "list_of_orders": [{"order": "the ground state's order (spins opposed in half of the Co–Co pairs at 3.62 Å, all at 5.09 Å and none at 9.70 Å)", "energy_meV_per_magnetic_atom": -6.6}, {"order": "spins opposed in half of the Co–Co pairs at 3.62 Å, none at 5.09 Å and none at 9.70 Å (0.5 μB on Co)", "energy_meV_per_magnetic_atom": -4.0}, {"order": "spins opposed in half of the Co–Co pairs at 3.62 Å, all at 5.09 Å and all at 9.70 Å (0.5 μB on Co)", "energy_meV_per_magnetic_atom": -3.0}, {"order": "spins opposed in half of the Co–Co pairs at 3.62 Å, none at 5.09 Å and all at 9.70 Å (0.5 μB on Co)", "energy_meV_per_magnetic_atom": -1.5}, {"order": "spins opposed in all of the Co–Co pairs at 3.62 Å, none at 5.09 Å and none at 9.70 Å (0.4 μB on Co)", "energy_meV_per_magnetic_atom": -1.1}, {"order": "parallel spins (0.3 μB on Co)", "energy_meV_per_magnetic_atom": 0}]}, "ground_state": {"method": "r²SCAN", "program": "dft", "energy_above_hull_meV_per_atom": 9}, "notes_on_the_results": {"notes": ["By their coarse meshes of k-points, the list's energies can be several meV off.", "Spins are opposed in half of the Co–Co pairs at 3.62 Å and in all at 3.90 Å. The spins form (110) layers 1.7 to 1.9 Å apart, two up and two down. DFT often gives a metal weak moments that the real one lacks, so this one's may not be real.", "This is the lowest state found from 13 collinear starts. The list's distances and energies, per Co, are from rougher runs with fewer k-points, on the structure relaxed from parallel spins. With the two compared states relaxed and with the full k-points, this state lies 6.8 meV per Co below parallel spins. The list leaves out further states, from −0.5 up."]}}